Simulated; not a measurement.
{"formula": "Rb2SiOSe2", "space_group": "C2/m", "property": "orbital make-up of the electronic states", "method": {"name": "r²SCAN+rVV10, with Löwdin's projections of the states", "program": "our DFT code", "known_error": "In our tests on 61 crystals, our DFT code and VASP agreed within 0.05 eV on a centre and 1 point on a share nine times in ten, but another choice of orbitals often changes a share by 10 to 60% of itself, and typically moves a centre by 0.1 eV, or by 0.3 for an early metal's d and 0.7 for a metal's p."}, "notes": ["Our DFT code projects the states on free atoms' orbitals, made orthogonal by Löwdin's method, and our own script averages over energy, so counts and shares are approximate.", "A shell's centre is the mean energy of the middle 80% of its filled states, over all its element's atoms, and its marks are the means around their 10% and 90% points. Its count includes its share of the bonds, so a formally empty shell has one too.", "Energies are from the valence-band top, and states are counted down to −12 eV, or −17 for Rb 4p. A shell may have gaps between its marks, so its centre is a mean and needn't be a level. Weight in a distant band can pull a mark far out, and the centre too.", "The shares of the highest filled and the lowest empty state are means over any states that are degenerate with them. Those within 0.3 eV can differ, since a flatter band nearby can outweigh that state.", "These states are calculated without spin–orbit coupling, which would split Rb 4p and Se 4p.", "The remaining notes are on the crystal's structure and ground state.", "The gap in r²SCAN+rVV10 is typically 20 to 30% too narrow, by our tests."], "caution": "Some of these results are doubtful; see the notes after them.", "values": {"filled_shells": {"Rb 4p": {"electrons_per_atom": 6.0, "centre_eV": -10.24, "lower_mark_eV": -10.4, "upper_mark_eV": -10.1}, "Si 3p": {"electrons_per_atom": 1.5, "centre_eV": -5.0, "lower_mark_eV": -11.7, "upper_mark_eV": -1.3}, "O 2p": {"electrons_per_atom": 5.1, "centre_eV": -4.37, "lower_mark_eV": -7.0, "upper_mark_eV": -2.2}, "Se 4p": {"electrons_per_atom": 4.9, "centre_eV": -1.05, "lower_mark_eV": -3.6, "upper_mark_eV": -0.1}}, "shares_within_0.3_eV_of_the_valence_band_top_percent": {"Se 4p": 94, "O 2p": 3, "the rest": 3}, "shares_within_0.3_eV_of_the_conduction_band_bottom_percent": {"Se 4p": 9, "Si 3p": 1, "the rest": 90}, "shares_of_the_highest_filled_state_percent": {"Se 4p": 93, "O 2p": 5, "the rest": 2}, "shares_of_the_lowest_empty_state_percent": {"Se 4p": 6, "the rest": 94}}, "structure": {"cell": {"a": 13.931, "b": 6.802, "c": 9.765, "beta": 130.28}, "sites": [["Rb", "4i", 0.0701, 0, 0.324], ["Rb", "4i", 0.2949, 0, 0.1935], ["Si", "4i", 0.401, 0, 0.8458], ["O", "4g", 0, 0.3245, 0], ["Se", "4i", 0.2145, 0, 0.776], ["Se", "4i", 0.3953, 0, 0.6141]], "relaxed_in": "r²SCAN+rVV10", "starting_structure": "a calculated one, made by putting other elements into a structure from the Materials Project or the Crystallography Open Database and relaxing it with the learned potential PET-OMat"}, "ground_state": {"method": "r²SCAN+rVV10", "program": "our DFT code", "energy_above_hull_meV_per_atom": 76, "magnetic_order": "none"}, "notes_on_the_results": {"notes": ["What a shell has below the lowest energy that is counted, as in the 2s bands of N, O and F, is left out, so its count can be short. That limit may run through a band here, so the marks and centres of Si 3p may depend on it.", "The highest energy at which Rb 4p holds most of the states is −9.95 eV, and the next band begins 2.40 eV above that.", "The rest of the states lies in shells that aren't named, such as most elements' outer s, or in no orbital, as between the atoms. At the conduction-band bottom it is so large that the named shells are a poor description. Most metals' empty p shells aren't projected on, so their neighbours' counts and shares take in part of that weight."]}, "run_times": {"this_property": ["Our DFT code, r²SCAN+rVV10 single point with density of states (12 atoms, 5×5×5 k-mesh, 10×10×10 k-mesh for the density of states): 45 s on 16 vCPUs (AMD EPYC)."]}}